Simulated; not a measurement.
{"film": "amorphous In–Zn oxide (In:Zn = 1:3)", "defect": "none", "method": "Plane-wave PAW DFT in VASP 6.6.1, with the potentials In_d, Ga_d_GW, Zn, O and H, at 450 eV, in a periodic amorphous cell of about 72 metal atoms, made self-consistent at the one k-point (¼, ¼, ¼). Each run begins with a rough one in PBEsol, which in a charged cell gives a BRMIX warning, as it starts from neutral atoms. Every run is a single point at a structure that r²SCAN relaxed in our DFT code, in a cell that a learned potential had quenched. The O K edge is the absorption of X-rays by one O's 1s electron, in the dipole approximation, as the mean of three polarisations. The cell is made self-consistent, without spin, with a whole 1s electron or half of one taken from that O and from the cell, in the meta-GGA r²SCAN or LAK. With that density held, the empty levels are found at four special k-points. A line's energy is its level, plus the cost in total energy of the whole hole in the same functional, plus one constant for each method, which puts crystalline ZnO's highest peak at 537.6 eV, the median of seven published spectra, which span 1.1 eV. Lines are Gaussians, 1 eV wide at half height, and there are no vibrations or excitations of a second electron. Everything is for 528 to 548 eV. The edge is where the cross-section first reaches 0.25 Mb, the mean energy is weighted by it, and a peak is a maximum that stands out by 3% of the highest. An initial-state shift is the depth of r²SCAN's 1s level with no hole, less the mean in the perfect cell. The O were drawn at random. In, Ga and Zn count as bonded to O within 2.65, 2.35 and 2.5 Å, and to H within 2.45, 2.2 and 2.25, and H to O within 1.3.", "film's_making": "The film is modelled by 7 cubic, periodic and stoichiometric cells of 153 atoms, with no surface and no hydrogen of their own. A learned potential cooled each from a melt, at 30 K/ps from 1,900 to 700 K, at no pressure. Most compositions were cooled more slowly, but those like this one then tend to crystallise. 3 more of this film's cells were dropped for beginning to crystallise. r²SCAN relaxed the cells to zero pressure, though a cube keeps a shear stress of about 1 GPa, and aged them: it put a vacancy (neutral, and +2) or a proton at each O, or a hydride beside each metal atom, relaxed, undid that and relaxed again, and kept any form that was over 0.04 eV lower with no O–O or metal–metal bond. A wider search can still find lower ones. A sputtered or ALD film isn't made so, and its structure may differ.", "known_errors": "At three sites in r²SCAN with a whole hole, a 3×3×3 mesh in place of the four k-points changed the cross-section by 1% on average, and moved the edge and peaks by at most 0.1 eV, though a faint peak can come or go. No larger cell was tried, and no second code has repeated a spectrum.", "lab_check": "Six measured peaks of crystalline β-Ga₂O₃, In₂O₃ and Mg(OH)₂ were compared with our nearest ones. On the scale that we had fixed beforehand, from the highest peaks of ZnO and MgO, r²SCAN's with a whole hole were 1.0 eV off on average, or 30% of the peaks' spacing, which misses our bar of 15%. That matched different peaks of MgO, so after seeing the spectra we set the scale here on ZnO alone. On it the miss is 0.5 eV (15%) with a whole hole in either functional, which is no fresh test. Half a hole does as well on the oxides, but gives no separate first peak in the hydroxide. The heights weren't checked, and we found no measured spectrum of a film like these or of a defect.", "series": "O K edges: perfect cells of amorphous In–Zn oxide (In:Zn = 1:3)", "cell": {"name": "cell 5", "atoms": "In18 Zn54 O81", "side_Å": 12.4, "film's_density_g/cm³": 6.03}, "atoms": [{"O": "atom 103", "neighbours_(and_how_many_O_each_metal_has)": "Zn at 1.88 Å (4 O), Zn at 1.95 Å (4 O), Zn at 1.96 Å (4 O)", "initial-state_shift_in_r²SCAN_eV": -0.25, "cross-section_in_Mb_at_every_0.5_eV_from_528_eV": {"r²SCAN, whole hole": "0.00 0.00 0.00 0.00 0.01 0.04 0.11 0.25 0.39 0.46 0.53 0.66 0.88 1.05 1.08 0.99 0.89 0.87 0.84 0.73 0.60 0.48 0.44 0.49 0.47 0.43 0.41 0.43 0.44 0.47 0.48 0.47 0.41 0.35 0.32 0.31 0.31 0.34 0.34 0.33 0.34"}, "peaks_in_eV_(and_Mb)": {"r²SCAN, whole hole": "534.8 (1.09), 539.6 (0.49), 543.2 (0.48)", "r²SCAN, half a hole": "536.2 (1.20), 539.2 (0.66), 542.7 (0.60)", "LAK, whole hole": "534.8 (1.07), 539.6 (0.46), 543.0 (0.47)"}, "edge_eV": {"r²SCAN, whole hole": 531.51, "r²SCAN, half a hole": 531.18, "LAK, whole hole": 531.39}, "mean_energy_eV": {"r²SCAN, whole hole": 538.4, "r²SCAN, half a hole": 538.59, "LAK, whole hole": 538.32}}, {"O": "atom 136", "neighbours_(and_how_many_O_each_metal_has)": "Zn at 1.97 Å (4 O), Zn at 2.02 Å (4 O), Zn at 2.04 Å (4 O), In at 2.22 Å (6 O)", "initial-state_shift_in_r²SCAN_eV": 0.42, "cross-section_in_Mb_at_every_0.5_eV_from_528_eV": {"r²SCAN, whole hole": "0.00 0.00 0.00 0.00 0.00 0.01 0.03 0.09 0.24 0.45 0.72 0.97 1.04 1.06 1.15 1.15 1.07 1.01 0.87 0.64 0.52 0.52 0.48 0.43 0.40 0.35 0.32 0.30 0.31 0.30 0.32 0.37 0.42 0.43 0.43 0.42 0.37 0.30 0.29 0.30 0.32"}, "peaks_in_eV_(and_Mb)": {"r²SCAN, whole hole": "535.2 (1.17), 545.2 (0.43)", "r²SCAN, half a hole": "536.4 (1.46), 544.9 (0.51)", "LAK, whole hole": "535.2 (1.14), 545.2 (0.42)"}, "edge_eV": {"r²SCAN, whole hole": 532.02, "r²SCAN, half a hole": 531.85, "LAK, whole hole": 531.93}, "mean_energy_eV": {"r²SCAN, whole hole": 538.2, "r²SCAN, half a hole": 538.35, "LAK, whole hole": 538.13}}, {"O": "atom 107", "neighbours_(and_how_many_O_each_metal_has)": "Zn at 1.93 Å (4 O), Zn at 1.94 Å (4 O), Zn at 1.94 Å (4 O), In at 2.26 Å (6 O)", "initial-state_shift_in_r²SCAN_eV": -0.26, "cross-section_in_Mb_at_every_0.5_eV_from_528_eV": {"r²SCAN, whole hole": "0.00 0.00 0.00 0.00 0.00 0.01 0.05 0.11 0.25 0.47 0.75 0.88 0.78 0.64 0.59 0.61 0.67 0.80 0.89 0.90 0.92 0.91 0.81 0.68 0.55 0.47 0.49 0.54 0.54 0.52 0.51 0.48 0.43 0.38 0.35 0.34 0.35 0.34 0.31 0.29 0.29"}, "peaks_in_eV_(and_Mb)": {"r²SCAN, whole hole": "533.5 (0.88), 538.2 (0.93), 541.7 (0.55)", "r²SCAN, half a hole": "533.4 (0.79), 538.4 (1.07), 542.6 (0.67)", "LAK, whole hole": "533.3 (0.85), 538.2 (0.90), 541.6 (0.52)"}, "edge_eV": {"r²SCAN, whole hole": 532.01, "r²SCAN, half a hole": 531.82, "LAK, whole hole": 531.9}, "mean_energy_eV": {"r²SCAN, whole hole": 538.8, "r²SCAN, half a hole": 539.04, "LAK, whole hole": 538.75}}, {"O": "atom 125", "neighbours_(and_how_many_O_each_metal_has)": "Zn at 1.97 Å (4 O), Zn at 2.01 Å (4 O), In at 2.10 Å (5 O), In at 2.34 Å (6 O)", "initial-state_shift_in_r²SCAN_eV": -0.05, "cross-section_in_Mb_at_every_0.5_eV_from_528_eV": {"r²SCAN, whole hole": "0.00 0.00 0.00 0.00 0.01 0.02 0.08 0.17 0.34 0.55 0.83 1.11 1.08 0.90 0.80 0.74 0.71 0.67 0.64 0.58 0.54 0.54 0.57 0.63 0.61 0.55 0.53 0.51 0.46 0.39 0.36 0.32 0.29 0.31 0.33 0.32 0.33 0.42 0.47 0.45 0.44"}, "peaks_in_eV_(and_Mb)": {"r²SCAN, whole hole": "533.7 (1.14), 539.6 (0.63)", "r²SCAN, half a hole": "533.5 (1.11), 539.4 (0.81)", "LAK, whole hole": "533.6 (1.12), 539.7 (0.61)"}, "edge_eV": {"r²SCAN, whole hole": 531.76, "r²SCAN, half a hole": 531.61, "LAK, whole hole": 531.69}, "mean_energy_eV": {"r²SCAN, whole hole": 538.5, "r²SCAN, half a hole": 538.58, "LAK, whole hole": 538.47}}, {"O": "atom 88", "neighbours_(and_how_many_O_each_metal_has)": "Zn at 1.90 Å (4 O), Zn at 1.91 Å (4 O), Zn at 1.96 Å (4 O), In at 2.17 Å (6 O)", "initial-state_shift_in_r²SCAN_eV": 0.37, "cross-section_in_Mb_at_every_0.5_eV_from_528_eV": {"r²SCAN, whole hole": "0.00 0.00 0.00 0.00 0.00 0.00 0.01 0.04 0.10 0.20 0.34 0.61 0.97 1.19 1.21 1.08 0.94 0.86 0.83 0.85 0.90 0.77 0.54 0.44 0.47 0.47 0.41 0.37 0.40 0.42 0.40 0.38 0.39 0.42 0.45 0.45 0.43 0.42 0.43 0.44 0.43"}, "peaks_in_eV_(and_Mb)": {"r²SCAN, whole hole": "534.8 (1.22), 538.0 (0.90)", "r²SCAN, half a hole": "535.5 (1.10), 537.8 (1.17), 545.1 (0.54), 547.3 (0.53)", "LAK, whole hole": "534.7 (1.19), 538.0 (0.86)"}, "edge_eV": {"r²SCAN, whole hole": 532.69, "r²SCAN, half a hole": 532.62, "LAK, whole hole": 532.62}, "mean_energy_eV": {"r²SCAN, whole hole": 538.93, "r²SCAN, half a hole": 539.17, "LAK, whole hole": 538.89}}, {"O": "atom 85", "neighbours_(and_how_many_O_each_metal_has)": "Zn at 1.95 Å (4 O), Zn at 2.01 Å (4 O), Zn at 2.02 Å (4 O), In at 2.28 Å (6 O)", "initial-state_shift_in_r²SCAN_eV": -0.2, "cross-section_in_Mb_at_every_0.5_eV_from_528_eV": {"r²SCAN, whole hole": "0.00 0.00 0.00 0.00 0.00 0.02 0.07 0.14 0.27 0.51 0.80 1.01 1.12 1.07 0.97 0.87 0.70 0.59 0.60 0.66 0.65 0.61 0.60 0.61 0.63 0.60 0.56 0.50 0.43 0.37 0.33 0.34 0.37 0.37 0.36 0.37 0.38 0.40 0.37 0.33 0.32"}, "peaks_in_eV_(and_Mb)": {"r²SCAN, whole hole": "534.1 (1.12), 537.6 (0.66), 546.4 (0.40)", "r²SCAN, half a hole": "534.1 (1.18), 537.2 (0.80), 539.5 (0.82), 546.0 (0.48)", "LAK, whole hole": "534.0 (1.09), 537.6 (0.64), 546.4 (0.39)"}, "edge_eV": {"r²SCAN, whole hole": 531.94, "r²SCAN, half a hole": 531.85, "LAK, whole hole": 531.83}, "mean_energy_eV": {"r²SCAN, whole hole": 538.45, "r²SCAN, half a hole": 538.64, "LAK, whole hole": 538.39}}, {"O": "atom 128", "neighbours_(and_how_many_O_each_metal_has)": "Zn at 1.90 Å (4 O), Zn at 1.98 Å (4 O), Zn at 2.04 Å (4 O), Zn at 2.05 Å (5 O)", "initial-state_shift_in_r²SCAN_eV": -0.28, "cross-section_in_Mb_at_every_0.5_eV_from_528_eV": {"r²SCAN, whole hole": "0.00 0.00 0.00 0.00 0.00 0.02 0.07 0.14 0.24 0.40 0.57 0.71 0.80 0.91 1.09 1.08 0.94 0.86 0.83 0.77 0.66 0.56 0.52 0.55 0.58 0.56 0.48 0.49 0.51 0.46 0.41 0.39 0.37 0.34 0.32 0.33 0.37 0.43 0.44 0.41 0.38"}, "peaks_in_eV_(and_Mb)": {"r²SCAN, whole hole": "535.2 (1.12), 540.1 (0.59), 541.9 (0.51), 546.8 (0.44)", "r²SCAN, half a hole": "536.5 (1.11), 539.9 (0.71), 546.6 (0.49)", "LAK, whole hole": "535.2 (1.08), 540.0 (0.55), 541.9 (0.48), 546.8 (0.43)"}, "edge_eV": {"r²SCAN, whole hole": 532.02, "r²SCAN, half a hole": 531.82, "LAK, whole hole": 531.93}, "mean_energy_eV": {"r²SCAN, whole hole": 538.7, "r²SCAN, half a hole": 538.91, "LAK, whole hole": 538.63}}, {"O": "atom 95", "neighbours_(and_how_many_O_each_metal_has)": "Zn at 2.01 Å (4 O), Zn at 2.05 Å (4 O), Zn at 2.06 Å (4 O), In at 2.18 Å (5 O)", "initial-state_shift_in_r²SCAN_eV": 0.24, "cross-section_in_Mb_at_every_0.5_eV_from_528_eV": {"r²SCAN, whole hole": "0.00 0.00 0.00 0.00 0.00 0.01 0.06 0.19 0.47 0.77 0.96 1.14 1.16 1.00 0.80 0.67 0.61 0.60 0.56 0.49 0.49 0.61 0.66 0.60 0.55 0.51 0.48 0.43 0.38 0.35 0.38 0.43 0.46 0.44 0.43 0.44 0.41 0.41 0.41 0.40 0.40"}, "peaks_in_eV_(and_Mb)": {"r²SCAN, whole hole": "533.8 (1.18), 538.9 (0.66), 544.0 (0.46)", "r²SCAN, half a hole": "533.9 (1.29), 539.5 (0.76), 543.7 (0.54)", "LAK, whole hole": "533.5 (1.13), 538.9 (0.63), 544.1 (0.45)"}, "edge_eV": {"r²SCAN, whole hole": 531.63, "r²SCAN, half a hole": 531.44, "LAK, whole hole": 531.5}, "mean_energy_eV": {"r²SCAN, whole hole": 538.48, "r²SCAN, half a hole": 538.59, "LAK, whole hole": 538.42}}], "mean_spectrum_of_those_atoms": {"cross-section_in_Mb_at_every_0.5_eV_from_528_eV": {"r²SCAN, whole hole": "0.00 0.00 0.00 0.00 0.00 0.02 0.06 0.14 0.29 0.48 0.69 0.89 0.98 0.98 0.96 0.90 0.82 0.78 0.76 0.70 0.66 0.63 0.58 0.55 0.53 0.49 0.46 0.45 0.43 0.41 0.40 0.40 0.39 0.38 0.37 0.37 0.37 0.38 0.38 0.37 0.36", "r²SCAN, half a hole": "0.00 0.00 0.00 0.00 0.02 0.05 0.11 0.20 0.32 0.46 0.65 0.84 0.94 0.99 1.00 0.98 0.99 1.01 0.94 0.86 0.81 0.76 0.74 0.72 0.67 0.62 0.60 0.57 0.53 0.51 0.49 0.48 0.47 0.45 0.44 0.43 0.44 0.44 0.42 0.41 0.40", "LAK, whole hole": "0.00 0.00 0.00 0.00 0.01 0.02 0.07 0.17 0.32 0.52 0.72 0.89 0.95 0.94 0.93 0.86 0.77 0.75 0.72 0.67 0.63 0.60 0.55 0.52 0.51 0.47 0.45 0.43 0.42 0.40 0.39 0.39 0.38 0.37 0.37 0.36 0.36 0.38 0.37 0.36 0.36"}, "peaks_in_eV_(and_Mb)": {"r²SCAN, whole hole": "534.2 (0.98)", "r²SCAN, half a hole": "536.4 (1.01)", "LAK, whole hole": "534.0 (0.95)"}, "edge_eV": {"r²SCAN, whole hole": 531.89, "r²SCAN, half a hole": 531.73, "LAK, whole hole": 531.78}, "mean_energy_eV": {"r²SCAN, whole hole": 538.56, "r²SCAN, half a hole": 538.74, "LAK, whole hole": 538.5}}, "run_times": ["r²SCAN ground state, with core levels and field gradients, in VASP (153 atoms): 571 s on 16 vCPUs (AMD EPYC).", "r²SCAN single point with a core hole, and its absorption at that density, in VASP, 8 runs (153 atoms): 992 to 3,636 s each on 16 vCPUs (AMD EPYC, Intel Xeon).", "r²SCAN single point with half a core hole, and its absorption at that density, in VASP, 8 runs (153 atoms): 989 to 1,870 s each on 16 vCPUs (AMD EPYC, Intel Xeon).", "LAK single point with a core hole, and its absorption at that density, in VASP, 8 runs (153 atoms): 1,289 to 1,879 s each on 16 vCPUs (AMD EPYC, Intel Xeon).", "LAK ground state, with core levels and field gradients, in VASP (153 atoms): 523 s on 16 vCPUs (Intel Xeon)."]}